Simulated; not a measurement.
{"formula": "Sc7Ge2Te2", "space_group": "Imm2", "property": "surface energy and work function", "of": {"face": "(0 1 0)", "terminations": ["Sc, with Sc at 0.31 Å and Sc at 0.74 Å beneath it as cut", "ScTe2, with Sc at 1.80 Å beneath it as cut"]}, "method": {"name": "r²SCAN on a slab", "program": "dft", "known_error": "In our r²SCAN tests on four faces of Fe and Ni, work functions were 0.25 to 1.0 eV too low, and Fe's mean surface energy matched measurement; other magnets' are untested."}, "notes": ["The slab was started in the crystal's magnetic order, and no other was tried at the face.", "The surface stress is rough: in our test on one face of a metal, it went from 0.8 to 1.9 N/m with the mesh and the thickness.", "The moments are sizes, for each element's outermost atoms, however deep those lie. Each is within a sphere whose radius is about 0.4 of its atom's shortest bond, so a change in that bond at the face changes the value by that alone.", "The cut breaks 16.9 Sc–Te (2.85 to 3.00 Å), 14.1 Sc–Sc (3.39 to 3.70 Å) and 2.8 Sc–Ge (3.34 Å) bonds per nm², for the two new faces together.", "The slab's two sides differ, so its energy and stress are their means, and any pair of numbers is in the order of the terminations.", "The slab is bare and stoichiometric. A learned potential (PET-OMat) chose its cut and starting positions, from which r²SCAN relaxed it, with its middle held. A reconstruction may have been missed, and no other thickness was tried.", "The values leave out spin–orbit coupling.", "The remaining notes are on the crystal's structure and ground state.", "r²SCAN can give a metal moments that are too large, or that the real one lacks, and can choose the wrong order."], "structure": {"cell": {"a": 4.012, "b": 13.912, "c": 8.841}, "sites": [["Sc", "2a", 0, 0, 0], ["Sc", "4d", 0, 0.1297, 0.403], ["Sc", "4d", 0, 0.3171, 0.6139], ["Sc", "4d", 0, 0.3482, 0.2426], ["Ge", "4d", 0, 0.2349, 0.9222], ["Te", "2a", 0, 0, 0.6609], ["Te", "2b", 0, 0.5, 0.7604]], "relaxed_in": "r²SCAN", "starting_structure": "a calculated one from the Alexandria database", "slab": {"atoms": 44, "thickness_A": 13.9, "surface_cell": {"a": 8.02, "b": 9.71, "gamma": 114.5}}}, "values": {"mean_surface_energy_J_per_m2": 0.82, "work_function_eV": [3.43, 4.01], "mean_tensile_surface_stress_averaged_over_directions_N_per_m": 0.9, "outer_atoms_move_out_from_slab_middle_A": [{"Sc": 0.0}, {"Sc": -0.45, "Te": {"least": 0.0, "greatest": 0.15}}], "moment_within_spheres_of_topmost_atoms_μB": [{"Sc": 0.0}, {"Sc": 0.11}], "their_moment_within_spheres_in_the_crystal_μB": [{"Sc": 0.06}, {"Sc": 0.41}]}, "ground_state": {"method": "r²SCAN", "program": "dft", "energy_above_hull_meV_per_atom": 41, "magnetic_order": "antiferromagnetic"}, "run_times": {"this_property": ["The learned potential PET-OMat, first guess at the structure, which DFT may not use (22 atoms): 8 s on 4 vCPUs (AMD EPYC).", "The learned potential PET-OMat, screening and relaxations of candidate slabs, 4 runs: from 50 s (at most 96 atoms, 1 face) to 5.0 min (at most 96 atoms, 12 faces) on 16 vCPUs (AMD EPYC), summing to 8.3 min.", "r²SCAN relaxation in a fixed cell, 3 runs (spin-polarised, cell with vacuum): from 6.1 min (44 atoms, 20 k-points, 5 steps) to 7.8 min (66 atoms, 15 k-points, 5 steps) on 16 vCPUs (AMD EPYC), summing to 21 min.", "r²SCAN single point, 6 runs (spin-polarised): from 5.2 min (44 atoms, 49 k-points, cell with vacuum) to 12 min (44 atoms, 42 k-points, cell with vacuum) on 16 vCPUs (AMD EPYC), summing to 41 min.", "Together these used 19 vCPU-hours.", "These runs were for 3 cuts of its faces together."]}}